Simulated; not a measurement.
{"formula": "BP", "crystal": "BP", "space_group": "F-43m", "property": "how much a point defect lowers the lattice thermal conductivity", "of": {"defect": "H between the atoms", "charge": 1, "unpaired_electrons": 0, "masses_amu": {"H": 1.0}, "1e20_per_cm3_as_percent_of_the_atoms": 0.12}, "series": ["Defects between the atoms in BP, at a charge of +1, as scatterers of heat", "H between the atoms in BP, at each charge, as a scatterer of heat", "H between the atoms in different crystals, at a charge of +1, as a scatterer of heat"], "method": {"programs": "VASP 6.6.1 for the forces, phono3py 4.13 for three-phonon scattering and the Boltzmann equation, FourPhonon 1.3 for four-phonon scattering, and our own scripts for the sum over the three lowest branches, isotope scattering (by Tamura's formula), relaxations, force constants and T-matrix", "steps": ["The defect's spin and starting structure were taken from a separate search of ours in VASP, among several structures.", "It was relaxed in r²SCAN in supercells of 64 and 216 sites, and from r²SCAN's structure in HSE06 and in PBEsol in 64, each at that method's own lattice constants, in a uniform background charge. Since one k-point can distort a defect in the small supercell, r²SCAN relaxed it there with 4 symmetric ones, and the force that one alone then leaves was taken out of the other two methods' first relaxations. Its distances and stretching constants are given for the large supercell in r²SCAN, and for the small one in the other two.", "In each of those, force constants were calculated for the guest and its first neighbours, and for any far-moved or spin-bearing atoms and their neighbours, by moves of ±0.02 Å, with symmetry used for equivalent atoms. HSE06 and PBEsol take the change from the small supercell to the large one from r²SCAN. Further out, to about 9 Å, the change in the force constants comes from the defect's strain and the pure crystal's third-order constants.", "Each phonon's rate of scattering is the T-matrix's, which holds to all orders for one defect in an endless crystal (after Mingo and others, 2010). It's averaged over the defect's orientations, multiplied by the concentration, and added to the phonon's other rates. A rate that is given for a frequency is a weighted mean over the phonons within about 12% of it, each scaled to it as the fourth power (or within about 20% and as the square, for the pure crystal's). So near a sharp resonance it can be far from the rate at that very frequency. Mass and bonds interfere, so their separate parts don't add up to the whole. A resonance here is a frequency at which one scattering channel's phase shift rises through an odd multiple of π/2, where that channel scatters as strongly as it can. It may be sharp or very broad, and is counted only if the shift goes on by at least 0.1π before it falls back. The shifts are found with the crystal's spectrum smoothed over about 0.2% of its highest frequency, so a resonance that needs a sharper feature of that spectrum, such as a flat band's edge, isn't counted. In 200 tests on coarser grids of frequencies and wavevectors, 96% gave the same result within 3%. In the others the lowest resonance moved by up to 60%, or was found on only one grid.", "The pure crystal was relaxed in each method, at 0 K and with no thermal expansion. HSE06's was relaxed in r²SCAN with the hybrid's change in the forces and stress added, as found in a supercell of 64 atoms.", "Its harmonic force constants come from moving each atom by ±0.02 Å, in r²SCAN in a supercell of 216 atoms. HSE06's and PBEsol's are those, plus the method's own difference from r²SCAN in 64 atoms. Each supercell has one k-point, away from Γ, and a cutoff of 420 eV. The dipoles' long-range part has VASP's Born charges in PBEsol, and the electronic permittivity in r²SCAN from our DFT code.", "Its third- and fourth-order constants were fitted to the forces in small, randomly shaken supercells, in r²SCAN and in PBEsol. HSE06 has no fit of its own. It takes r²SCAN's, with the third order multiplied by 1.04, the ratio of the two methods' cubic forces in one shaken supercell.", "The conductivity is the lattice's alone, with three-phonon, four-phonon and natural isotope scattering, and is a mean over directions unless one is named. Relaxation times were summed over a mesh of 29,791 wavevectors, except in the three lowest branches, which our own script summed over 6,000 distinct ones that crowd towards Γ. There the three- and four-phonon rates are interpolated, with the three-phonon ones near Γ calculated on meshes two and four times as fine. For longer waves than were calculated, both are taken to fall as the square of the frequency. What the full solution of the Boltzmann equation adds to the relaxation times' result was taken from a mesh of 9,261 wavevectors, and the tunnelling between branches was added."], "known_error": "This method missed our pass mark against measurements at 300 K. For 11 impurities that give few free carriers, r²SCAN's added thermal resistivity is typically off by a factor of 1.6, either way, where the mark was 1.5. The worst three are off by 2.5 to 3, and the conductivity itself typically by 22%. Of 21 pairs of their samples that differ clearly, 15 are in the right order. A twelfth impurity gave no result. No interstitial is in that check. It's much worse for dopants that give free carriers. For five in Si, 3C-SiC and GaN, the measured added resistivity is typically four times r²SCAN's, and can be far more, probably because the carriers' own scattering is left out. So these values aren't those of a crystal with that many free carriers. The change in the force constants is cut off beyond the nearest atoms, in every method alike. Against r²SCAN's own forces for a frozen sound wave, on ten dopants, that put the bonds' part of the scattering off by about 10% in the middle of the acoustic band, and by a typical factor of 1.5 (2.7 at worst) at the lowest frequencies tested, either way. Against published calculations of 12 defects, r²SCAN's added resistivity is within 40% for nine. For three shallow dopants it's about two to four times smaller than theirs, which we haven't explained."}, "results": {"r²SCAN": {"mean_conductivity_at_300_K_without_free_carriers_W_per_m_K": {"pure": 452, "1e17 per cm³": 450, "1e18 per cm³": 437, "1e19 per cm³": 363, "1e20 per cm³": 197, "1e21 per cm³": 80.0}, "defects_per_cm3_that_lower_it_by": {"a tenth": 3.9e+18, "half": 6.8e+19}, "with_1e20_defects_per_cm3": {"fall_at_300_K_percent": 56, "added_thermal_resistivity_at_300_K_m_K_per_kW": 2.9, "conductivity_at_300_K_with_part_of_the_scattering_W_per_m_K": {"the change of the bonds alone, as if the guest had no mass": 201}, "other_conductivities_W_per_m_K": {"at 200 K": {"pure": 903, "with_defects": 325}, "at 400 K": {"pure": 297, "with_defects": 148}, "at 600 K": {"pure": 177, "with_defects": 104}, "with boundaries that limit free paths to 20 nm, at 300 K": {"pure": 34.1, "with_defects": 29.3}, "with boundaries that limit free paths to 100 nm, at 300 K": {"pure": 105, "with_defects": 69.8}, "with boundaries that limit free paths to 1000 nm, at 300 K": {"pure": 272, "with_defects": 123}}, "below_which_half_of_the_heat_is_carried_by_relaxation_times_at_300_K": {"frequency_THz": {"pure": 5.7}, "free_path_nm": {"pure": 540}}, "mean_scattering_rates_of_phonons_at_300_K_per_ns": {"1.5 THz": {"by_the_defects": 0.061, "by_their_bonds_alone": 0.059, "in_the_pure_crystal": 2.3}, "2 THz": {"by_the_defects": 0.22, "by_their_bonds_alone": 0.21, "in_the_pure_crystal": 4.8}, "3 THz": {"by_the_defects": 2.6, "by_their_bonds_alone": 1.4, "in_the_pure_crystal": 7.2}, "4 THz": {"by_the_defects": 17, "by_their_bonds_alone": 10, "in_the_pure_crystal": 6.8}, "6 THz": {"by_the_defects": 83, "by_their_bonds_alone": 110, "in_the_pure_crystal": 15}, "8 THz": {"by_the_defects": 56, "by_their_bonds_alone": 70, "in_the_pure_crystal": 36}}}, "lowest_resonance": {"frequency_THz": 3.5}, "the_guest's_neighbours": [{"to": "1 B", "distance_Å": 1.29, "stretching_constant_eV_per_Å2": 7.5}, {"to": "1 P", "distance_Å": 1.47, "stretching_constant_eV_per_Å2": 10.3}, {"to": "1 P", "distance_Å": 2.2, "stretching_constant_eV_per_Å2": 2.1}, {"to": "1 B", "distance_Å": 2.47, "stretching_constant_eV_per_Å2": 1.6}, {"to": "1 B", "distance_Å": 2.49, "stretching_constant_eV_per_Å2": 1.6}], "principal_stiffnesses_against_moving_that_atom_alone_eV_per_Å2": {"H": [0.3, 3.4, 20.6]}}, "HSE06": {"no_result": "In r²SCAN, its distortion in the large supercell is much like that in the small one, but turned or mirrored. So the force constants that HSE06 takes from r²SCAN don't fit its own, and no values are given."}, "PBEsol": {"no_result": "In r²SCAN, its distortion in the large supercell is much like that in the small one, but turned or mirrored. So the force constants that PBEsol takes from r²SCAN don't fit its own, and no values are given."}}, "agreement": "Fewer than two methods gave a result, so there's nothing to compare.", "structure": {"host": {"cell_in_Å": {"r²SCAN": {"a": 4.532}, "HSE06": {"a": 4.516}, "PBEsol": {"a": 4.521}}, "sites_in_r²SCAN": [["B", "4a", 0.0, 0.0, 0.0], ["P", "4c", 0.25, 0.25, 0.25]], "starting_structure": "a measured one from the Crystallography Open Database"}, "the_guest's_place_in_r²SCAN_as_fractions_of_the_cell": [0.811, 0.073, 0.923], "nearby_atoms_in_r²SCAN_in_Å_from_the_guest_with_x_along_a_and_y_in_the_plane_of_a_and_b": [["H", 0.0, 0.0, 0.0], ["B", 1.05, -0.52, 0.54], ["P", -0.46, 0.99, -0.98], ["P", -0.26, -1.53, 1.55], ["B", -1.46, -0.32, -1.97], ["B", -1.46, 1.99, 0.34], ["P", 2.04, -1.5, -0.79], ["P", 2.03, 0.81, 1.52], ["B", 0.88, 1.96, -1.94], ["B", -1.39, -2.6, 0.35], ["B", -1.39, -0.33, 2.62], ["P", -2.54, -1.45, -0.78], ["P", -2.54, 0.8, 1.47], ["B", 0.85, -2.6, -1.91], ["B", 0.85, 1.93, 2.61], ["P", -0.27, -1.46, -3.06], ["P", -0.27, 3.08, 1.47]]}, "notes": {"on all the methods": ["These values are for this defect alone, spread at random, with no clusters or precipitates. The higher concentrations may be far more than the crystal can dissolve.", "A charged defect comes with free carriers or with other defects that balance its charge, and their own scattering is left out, as is any heat that carriers conduct. For a shallow dopant, the free carriers can scatter more than the dopant does.", "Spin–orbit coupling is left out.", "In r²SCAN, the added resistivity at 1e20 per cm³ changes by 0.16% without the finest mesh of wavevectors, by relaxation times.", "In the small supercell, one k-point leaves a force of up to 0.22 eV/Å in r²SCAN on the structure that was relaxed with several. So the defect feels its periodic images strongly there, and the other methods' differences from r²SCAN are less sure.", "The pure crystal's own force constants and scattering rates were calculated once beforehand, in 77 core-hours, which the runs below leave out.", "VASP prints its BRMIX warning once in a charged cell's first, rough run, since that starts from neutral atoms' density. That one is harmless."], "on r²SCAN": ["The guest is held so loosely that it would move by 0.56 Å (root mean square) along its softest direction at 300 K, against 0.05 Å in the pure crystal. Harmonic force constants describe that poorly, so these values are rough.", "In the large supercell it relaxed to roughly a turned or mirrored copy of its structure in the small one, with an atom 0.74 Å away from its place there. So only the large supercell's force constants are used."]}, "run_times": ["r²SCAN relaxation in VASP (65 atoms): 396 s on 32 vCPUs (AMD EPYC).", "r²SCAN relaxation in VASP, 4 runs (65 to 217 atoms): 40 to 1,676 s each on 16 vCPUs (AMD EPYC, Intel Xeon).", "r²SCAN force constants in VASP, 9 runs (65 to 217 atoms): 716 to 1,501 s each on 16 vCPUs (AMD EPYC, Intel Xeon).", "the change in the force constants, and the supercell's stability, 5 runs: 1 to 2 s each on 4 vCPUs (AMD EPYC, Intel Xeon).", "the T-matrix, and the Boltzmann equation in phono3py: 281 s on 16 vCPUs (Intel Xeon).", "the scattering's phase shifts, for any resonances: 47 s on 16 vCPUs (AMD EPYC).", "HSE06 relaxation in VASP (65 atoms): 272 s on 16 vCPUs (AMD EPYC).", "HSE06 force constants in VASP (65 atoms): 1,732 s on 16 vCPUs (AMD EPYC).", "PBEsol relaxation in VASP, 2 runs (65 atoms): 18 to 96 s each on 16 vCPUs (AMD EPYC).", "PBEsol force constants in VASP, 2 runs (65 atoms): 177 to 214 s each on 16 vCPUs (AMD EPYC, Intel Xeon).", "PBEsol relaxation in VASP, 2 runs (65 atoms): 274 to 332 s each on 32 vCPUs (AMD EPYC)."]}